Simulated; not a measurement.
{"formula": "Ba3MgZn3", "space_group": "Cmcm", "property": "magnetic ground state among collinear orders", "method": {"name": "r²SCAN", "program": "dft", "known_error": "On metals with no moment on V to Ni or in an f shell in our tests, it told rightly whether a magnet has a net moment or is an antiferromagnet in 4 of 7, gave moments to 7 of 18 that have no magnetic order, and made weak magnets' moments several times too large. Its competing phases and elements may have used any of our builds. Put on one zero, their energies agreed within 0.13 meV per atom in nine of ten, but about one magnetic run in fifty ended in another state."}, "notes": ["The moments are spins alone, and a site's is that within a sphere whose radius is about 0.4 of its atom's shortest bond.", "A label such as Ba2 counts that element's sites, in the structure's order.", "The polarisation is averaged over about 0.1 eV."], "caution": "Some of these results are doubtful; see the notes after them.", "values": {"magnetic_order": "ferromagnetic", "kind_of_order_is_decided_in_this_method": false, "net_moment_μB_per_formula_unit": 0.37, "magnetisation_T": 0.018, "site_moments_μB": {"Ba2": 0.05, "Zn1": 0.04, "Zn2": -0.03}, "spin_polarisation_at_fermi_level_percent": 2, "list_of_orders": [{"order": "parallel spins", "energy_meV_per_magnetic_atom": 0}, {"order": "no moments", "energy_meV_per_magnetic_atom": 8.5}]}, "structure": {"cell": {"a": 4.859, "b": 12.397, "c": 15.451}, "sites": [["Ba", "4c", 0, 0.008, 0.25], ["Ba", "8f", 0, 0.2703, 0.6053], ["Mg", "4a", 0, 0, 0], ["Zn", "4c", 0, 0.3172, 0.25], ["Zn", "8f", 0, 0.4426, 0.0792]], "relaxed_in": "r²SCAN", "starting_structure": "a calculated one from the Alexandria database"}, "ground_state": {"method": "r²SCAN", "program": "dft", "energy_above_hull_meV_per_atom": 38}, "notes_on_the_results": {"notes": ["By their coarse meshes of k-points, the list's energies can be several meV off.", "The magnetic order is undecided, since a rougher run with opposed spins, which are slight within the atomic spheres, ended near or below parallel spins and wasn't followed up. The values are for the lowest of the other states. DFT often gives a metal weak moments that the real one lacks, so this one's may not be real.", "No state is clearly lower than this one, of those found from seven collinear starts. The list's distances and energies, per Zn, are from rougher runs with fewer k-points, on the structure relaxed from parallel spins. With the full k-points, and relaxed only where that promised a gain, the best other state lies 9.6 meV per Zn higher. Most of the moment lies outside the spheres of the atoms that count as magnetic, so these energies aren't couplings between those atoms' spins. One rougher run, whose opposed spins are slight within the atomic spheres, ended 0.3 meV per Zn below parallel spins, and isn't counted among the other states. So parallel spins may lead by less or not at all."]}}